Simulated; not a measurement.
{"formula": "Mg2Ge", "space_group": "Fm-3m", "property": "the electronic and static permittivities, Born charges and optical vibrations at Γ", "method": {"name": "the dielectric response, starting from the crystal as relaxed in r²SCAN", "program": "our DFT code", "run_in": "r²SCAN", "as_run": ["Our DFT code calculated the response to a field and the vibrations at Γ by perturbation theory in r²SCAN, for the relaxed crystal. The k-mesh may be coarse for the vibrations. It wasn't refined further, since a small error in their forces would change the static permittivity by under 4%."], "by_quantity": ["birefringence: r²SCAN, of the electrons alone, at long wavelengths; in size", "refractive index: r²SCAN, of the electrons alone, at long wavelengths"], "in_general": "Perturbation theory gives the electronic permittivity and, except in most magnets, the Born charges. Where it can't take the ground state's functional, another stands in. Harmonic vibrations give the ions' part. Against measurements, r²SCAN's electronic permittivity was typically 5% off (HSE06's 2%), at worst 31% high or 66% low, and the top frequency 3%. Across 120 crystals, r²SCAN's static permittivity was typically 4% off below 20, and 21% above. Our DFT code gives the electrons' response and force constants. A repeat uses VASP. Our own scripts take slopes where runs give only forces or Berry phases, impose symmetry and sum rules, find the modes, and apply Gonze and Lee's formulas."}, "notes": ["Our DFT code calculated the response to a field and the vibrations at Γ by perturbation theory in r²SCAN, for the relaxed crystal. The k-mesh may be coarse for the vibrations. It wasn't refined further, since a small error in their forces would change the static permittivity by under 4%."], "structure": {"cell": {"a": 6.367}, "sites": [["Mg", "8c", 0.25, 0.25, 0.25], ["Ge", "4a", 0, 0, 0]], "relaxed_in": "r²SCAN", "starting_structure": "a measured one from the Crystallography Open Database"}, "values": {"electronic_permittivity": 13.03, "static_permittivity": 19.6, "refractive_index": 3.61, "birefringence": 0, "lowest_optical_vibration_at_Γ_in_cm⁻¹": 220, "highest_vibration_at_Γ_without_the_longitudinal_shift_in_cm⁻¹": 262, "highest_vibration_at_Γ_with_the_longitudinal_shift_in_cm⁻¹": 270}, "notes_on_the_results": {"notes": ["Electronic permittivity ε∞, with the ions held: 13.03. Well below the gap and above the vibrations, the mean gives a refractive index of 3.610.", "Born charges in e, as means over directions: Mg +1.74, Ge −3.49.", "Static permittivity, with the ions free and the cell held: 19.6. The ions' part comes from the vibration at 220 cm⁻¹, whose kinetic energy is 60% Mg and 40% Ge.", "Optical vibrations at Γ, without the longitudinal shift, in cm⁻¹: 220* (×3), 262 (×3). Those marked * are infrared-active. The lowest one's kinetic energy is 60% Mg and 40% Ge, and the highest one's 100% Mg. With the field that a long polar wave brings, the highest frequency in any direction is 270 cm⁻¹, and that vibration's kinetic energy is 60% Mg and 40% Ge."]}, "run_times": {"this_calculation": ["Our DFT code, r²SCAN DFPT Γ-point phonons, permittivity and Born charges with their ground state (3 atoms, 6×6×6 k-mesh, 8×8×8 non-uniform k-mesh for the field's response in a reduced basis): 43 s on 4 vCPUs (Intel Xeon)."]}}